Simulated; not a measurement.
{"formula": "PaPuO4", "space_group": "R-3m", "property": "relaxed structure and formation energy", "method": {"name": "r²SCAN+U (U = 1 eV on Pu)", "program": "dft", "known_error": "On 18 oxides and halides of Np and Pu in our tests, each left out of the fit of its elements' energies, it missed measured formation enthalpies by 0.04 eV per atom on average, but, partly against estimated enthalpies, it put some halides 0.05 to 0.27 too low."}, "notes": ["A learned potential took the relaxation's first steps, and DFT finished it. No distortion of lower symmetry was looked for, except any that an order of spins or orbitals brings, so the crystal may be unstable against one.", "The values with spin–orbit coupling rest on a further run, with no atom moved and the spins started along c. All the others leave it out.", "The hull is built from a list of measured and predicted phases of these elements, in the same method. Most of those were relaxed by a learned potential and then loosely by DFT, which in a few left the potential's cell as it was.", "The energies of the metals with a U, and of O₂, F₂ and Cl₂, each have a shift that is fitted to measured formation enthalpies.", "The density takes Pu's mass number as 244.", "A label such as O1 counts that element's sites, in the structure's order.", "The formation energy is relative to tetragonal Pa, Pu's fitted energy and O₂'s fitted energy.", "Few compounds of Pa have been made, so a missing competing phase is likelier than usual.", "The moments on plutonium are the spins alone, without the orbital moment, which opposes the spin and is usually as large or larger. The real moments on plutonium, and their order, may be quite different, or they may vanish. With five 5f electrons plutonium's real moment is about 1 μB at most, and with six it is zero, so a larger spin here doesn't mean a larger real moment.", "Protactinium and plutonium have no stable isotopes, so this crystal is radioactive.", "Its gap is called direct or indirect in the zone of the magnetic cell, which is twice as large as the crystal's primitive cell and folds its bands.", "Its two gaps alone don't show whether spin–orbit coupling has inverted the bands.", "The formation energy isn't corrected for spin–orbit coupling.", "In our tests on NpO₂ and PuO₂, the gap in r²SCAN+U was 0.9 to 1.4 eV too narrow (against the measured gaps in McCleskey et al., J. Appl. Phys. 113, 013515, 2013).", "With spin–orbit coupling a gap in r²SCAN+U is usually too narrow, unless the bands are inverted, so it needn't be nearer the real one than the gap without.", "r²SCAN+U can choose the wrong magnetic order, or give one to a crystal that really has none."], "caution": "Some of these results are doubtful; see the notes after them.", "structure": {"cell": {"a": 3.895, "c": 18.72}, "sites": [["Pa", "3a", 0, 0, 0], ["Pu", "3b", 0, 0, 0.5], ["O", "6c", 0, 0, 0.1167], ["O", "6c", 0, 0, 0.3676]], "relaxed_in": "r²SCAN+U (U = 1 eV on Pu)", "before_relaxation": {"source": "a calculated one from the Alexandria database", "space_group": "R-3m", "cell": {"a": 3.873, "c": 18.793}, "sites": [["Pa", "3a", 0, 0, 0], ["Pu", "3b", 0, 0, 0.5], ["O", "6c", 0, 0, 0.1189], ["O", "6c", 0, 0, 0.3691]]}}, "values": {"formation_energy_eV_per_atom": -3.968, "energy_above_hull_meV_per_atom": 0, "band_gap_eV": 0.95, "gap_is_direct": false, "least_direct_gap_eV": 1.01, "density_g_per_cm3": 10.92, "volume_Å3_per_atom": 13.66, "magnetic_order": "antiferromagnetic", "kind_of_order_is_decided_in_this_method": true, "net_moment_μB_per_formula_unit": 0.0, "band_gap_with_spin_orbit_eV": 0.62, "dimensions_of_bonding": 3, "is_polar": false, "nearest_neighbours_Å": {"Pa–O": 2.18, "Pu–O": 2.44}, "neighbours": {"Pa": "8 O (2 at 2.18 and 6 at 2.34 Å) [PaO₈ cube]", "Pu": "8 O (6 at 2.44 and 2 at 2.48 Å) [PuO₈ cube]", "O1": "1 Pa at 2.18 Å and 3 Pu at 2.44 Å", "O2": "3 Pa at 2.34 Å and 1 Pu at 2.48 Å"}, "shortest_distances_of_other_pairs_Å": {"Pa–Pu": 3.85, "Pa–Pa": 3.89, "Pu–Pu": 3.89}, "lowest_mixture_of_other_formulas": [{"formula": "PaPu2O6", "space_group": "Immm", "share_of_atoms": 0.6, "formation_energy_eV_per_atom": -3.856, "structure_is_from": "Alexandria"}, {"formula": "Pa3PuO8", "space_group": "Pm-3m", "share_of_atoms": 0.4, "formation_energy_eV_per_atom": -3.963, "structure_is_from": "Alexandria"}], "energy_above_that_mixture_meV_per_atom": -70}, "notes_on_the_results": {"notes": ["Through its 8 O, Pa shares edges with 6 Pa and 6 Pu. Through its 8 O, Pu shares edges with 6 Pa and 6 Pu.", "Another structure of this formula, one from the Materials Project in space group P4/mmm, lies 16 meV per atom above the crystal.", "An order of the f orbitals strains the crystal by up to 0.4%, which is averaged out in the structure that is given.", "Occupations of the f shells' natural orbitals, out of 1 for each spin, with U = 1 eV on Pu: Pu, majority 0.99 × 3, 0.97 × 2, 0.10, 0.04 and minority 0.07, 0.03 × 2, 0.02 × 4. These 5f orbitals are found without spin–orbit coupling, which would mix them, so the real states are combinations of them.", "The electrons with a U may settle in several states, and this is the lowest that a search found in this cell. The orbitals with a U have less symmetry than the starting structure, and the atoms were free to follow."]}, "run_times": {"relaxation_and_ground_state": ["The learned potential PET-OMat, first guess at the structure, which DFT may not use (6 atoms): 9 s on 4 vCPUs (AMD EPYC).", "r²SCAN+U single point, 19 runs (spin-polarised): from 20 s (6 atoms, 108 k-points) to 2.0 min (6 atoms, 512 k-points) on 4 vCPUs (Intel Xeon), summing to 14 min.", "r²SCAN+U single point, 4 runs (spin-polarised): from 12 s (12 atoms, 96 k-points, light settings) to 26 s (12 atoms, 240 k-points) on 16 vCPUs, summing to 79 s.", "r²SCAN+U search for the lowest filling of the orbitals, 3 runs (spin-polarised, light settings): from 24 s (12 atoms, 18 k-points) to 84 s (6 atoms, 32 k-points) on 4 vCPUs (Intel Xeon), summing to 2.6 min.", "r²SCAN+U relaxation (6 atoms, 256 k-points, spin-polarised, 7 steps): 4.9 min on 4 vCPUs (Intel Xeon).", "r²SCAN+U relaxation, 4 runs (6 atoms, spin-polarised): from 21 s (240 k-points, 5 steps) to 75 s (500 k-points, 2 steps) on 16 vCPUs, summing to 3.0 min.", "r²SCAN+U single point with band energies, 2 runs (12 atoms, 240 k-points, spin-polarised): 11 s (bands at 37 k-points) and 21 s (bands at 238 k-points) on 16 vCPUs (AMD EPYC).", "r²SCAN+U single point with band energies (12 atoms, 80 k-points, bands at 13 k-points, spin-polarised): 35 s on 4 vCPUs (Intel Xeon).", "r²SCAN+U+SOC single point with band energies, 2 runs (12 atoms, 80 k-points): 62 s (bands at 13 k-points) and 9.0 min (with a search for the band edges over many further k-points) on 16 vCPUs.", "Together these used 5.5 vCPU-hours."]}}